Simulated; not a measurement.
{"formula": "Cs4Na2ScGaF12", "space_group": "R-3m", "property": "refractive index and optical absorption", "method": {"name": "r²SCAN by independent particles, moved to HSE06's gap, without excitons, local fields, phonons or spin–orbit coupling", "program": "dft", "known_error": "In our tests on 54 crystals with direct gaps over 1.2 eV, it missed the refractive index measured below the gap by 3% on average, while Abbe numbers were about a quarter too high, and absorption near the edge was often only half the measured."}, "notes": ["The onsets rest on HSE06's gap, which is too narrow in such halides, and leave out excitons, which lower a real edge and so take back part of that error. In our tests on five, that gap lay from 1.5 eV under the measured edge of absorption to 0.3 above it.", "The remaining notes are on the crystal's structure and ground state.", "The gap of a halide in r²SCAN is typically 25 to 35% too narrow, by our tests."], "values": {"refractive_index_at_long_wavelengths": 1.49, "electronic_permittivity": 2.22, "refractive_index_at_589_nm": 1.5, "birefringence_at_long_wavelengths": 0.002, "birefringence_at_589_nm": 0.002, "abbe_number": 88, "onset_of_direct_absorption_at_1_per_μm_eV": 9.11, "onset_above_band_gap_eV": 0.19, "onset_of_direct_absorption_at_10_per_μm_eV": 9.36, "direct_absorption_at_589_nm_per_μm": 0, "efficiency_of_an_ideal_solar_cell_0.5_μm_thick_by_direct_absorption_percent": 0.0}, "structure": {"cell": {"a": 6.291, "c": 30.634}, "sites": [["Cs", "6c", 0, 0, 0.1288], ["Cs", "6c", 0, 0, 0.2808], ["Na", "6c", 0, 0, 0.405], ["Sc", "3a", 0, 0, 0], ["Ga", "3b", 0, 0, 0.5], ["F", "18h", 0.1404, 0.8596, 0.4629], ["F", "18h", 0.1525, 0.8475, 0.0377]], "relaxed_in": "r²SCAN", "starting_structure": "a calculated one from the Materials Project"}, "ground_state": {"method": "r²SCAN", "program": "dft", "energy_above_hull_meV_per_atom": 0, "magnetic_order": "none"}, "notes_on_the_results": {"notes": ["Every transition is moved up by 1.32 eV, which makes the least direct gap 8.93 eV, as in HSE06. That is also its band gap, to within 0.02 eV.", "The transition across r²SCAN's least direct gap, at Γ, is forbidden or nearly so: its Kane energy 2|p|²/m is under 0.01 eV. The first transition at that point whose mean Kane energy is 1 eV or more lies 0.18 eV higher.", "The polarisations' onsets lie close together: their spread, from where one reaches 1 per μm to where all do, is 0.03 eV.", "Up to 16 eV, the mean ε₂, smoothed by 0.1 eV, has peaks of 2.1 at 9.7 eV, 2.7 at 11.8 eV and 4.2 at 15.7 eV."]}, "run_times": {"this_property": ["HSE06 single point with band energies (20 atoms, 25 k-points, bands at 3 k-points): 19 s on 16 vCPUs (AMD EPYC).", "r²SCAN single point with independent-particle optics (20 atoms, 49 k-points, 172 bands, k·p interpolation between the k-points): 81 s on 4 vCPUs (AMD EPYC).", "r²SCAN single point with independent-particle optics (20 atoms, 49 k-points, 1 k-point for the optics, 61 empty bands): 13 s on 4 vCPUs (AMD EPYC).", "Together these used 11 vCPU-minutes."]}}